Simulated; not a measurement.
{"series": "On the fivefold site of the (01-12) face of a trifluoride of corner-sharing octahedra, a metal atom takes 1 NMe₂ in exchange for the surface's halide", "what_changes": "the compound", "about": "These values are gathered from the members' own records, and the series may have further members that aren't given here. A pair of members is compared in the methods that have both. The methods disagree on it if two put it in opposite orders, each by more than any stated margin, and it's otherwise too close to tell if one is within that margin. Signs are counted likewise. A percentage is null where the mean size is within the margin. Agreement between methods doesn't show that they're right.", "quantities": [{"quantity": "the energy to take up the last ligand from its acid, in eV", "methods_and_checks": ["A model of a step in thermal atomic layer etching. Materials and reagents are varied systematically, so this pair needn't be a known or workable etch. Each value is the energy of its equation's right side less the left, so a large positive one is a very unfavourable step. What isn't in square brackets is a gas. Each gas is the one written molecule, though some would condense or form dimers, as those of Al and Ga do strongly. Plane-wave PAW DFT, with no zero-point terms. Learned potentials proposed the structures, r²SCAN+rVV10 converged them, and any other method is a single point on those. RPBE has no dispersion term, so can put a state that dispersion binds, as it does a large adsorbed molecule, far too high. This sort missed our check against the temperatures at which chlorosilanes and TiCl₄ begin to etch fluoride powders, which tests only an order. Over 17 cases, the energy of an atom's whole removal from one flat face in r²SCAN+rVV10 put 28 of 38 like pairs (74%) in the measured order, where the mark was 75% and chance gives 50%. Those cases rest on seven slabs, and no other ligand or sort of surface was tested. With two or more ligands on the atom, one search alone can miss a far lower form. "], "members": [{"member": "AlF₃", "note": "[surface] + HNMe₂ → [Al with 1 NMe₂] + HF. NMe₂ is dimethylamide. By a learned potential, the surface with 1 NMe₂ on its Al atom and 1 F fewer is metastable by about 0.6 eV.", "r²SCAN+rVV10": 1.22, "HSE06-D3(BJ)": 1.22, "rev-vdW-DF2": 1.16, "RPBE": 1.85, "ωB97M-V": 1.13}, {"member": "GaF₃", "note": "[surface] + HNMe₂ → [Ga with 1 NMe₂] + HF. NMe₂ is dimethylamide.", "r²SCAN+rVV10": 0.2, "HSE06-D3(BJ)": 0.25, "rev-vdW-DF2": 0.15, "RPBE": 0.94, "ωB97M-V": 0.15}], "agreement": {"margin": 0.03, "all methods but RPBE": {"on_each_member's_sign": {"agree": 2, "disagree": 0}, "on_each_pair's_order": {"agree": 1, "disagree": 0}}, "all methods": {"on_each_member's_sign": {"agree": 2, "disagree": 0}, "on_each_pair's_order": {"agree": 1, "disagree": 0}}, "HSE06-D3(BJ) against r²SCAN+rVV10": {"on_each_member's_sign": {"agree": 2, "disagree": 0}, "on_each_pair's_order": {"agree": 1, "disagree": 0}, "mean_difference": 0.025, "mean_absolute_difference_as_percent_of_the_mean_size": 3.5, "mean_absolute_difference_in_changes_between_members_as_percent_of_their_mean_size": 4.9}, "rev-vdW-DF2 against r²SCAN+rVV10": {"on_each_member's_sign": {"agree": 2, "disagree": 0}, "on_each_pair's_order": {"agree": 1, "disagree": 0}, "mean_difference": -0.055, "mean_absolute_difference_as_percent_of_the_mean_size": 7.7, "mean_absolute_difference_in_changes_between_members_as_percent_of_their_mean_size": 1.0}, "ωB97M-V against r²SCAN+rVV10": {"on_each_member's_sign": {"agree": 2, "disagree": 0}, "on_each_pair's_order": {"agree": 1, "disagree": 0}, "mean_difference": -0.07, "mean_absolute_difference_as_percent_of_the_mean_size": 9.9, "mean_absolute_difference_in_changes_between_members_as_percent_of_their_mean_size": 3.9}, "RPBE against r²SCAN+rVV10": {"on_each_member's_sign": {"agree": 2, "disagree": 0}, "on_each_pair's_order": {"agree": 1, "disagree": 0}, "mean_difference": 0.685, "mean_absolute_difference_as_percent_of_the_mean_size": 96.5, "mean_absolute_difference_in_changes_between_members_as_percent_of_their_mean_size": 10.8}}}, {"quantity": "the energy for the atom to leave with its ligands, in eV", "methods_and_checks": ["A model of a step in thermal atomic layer etching. Materials and reagents are varied systematically, so this pair needn't be a known or workable etch. Each value is the energy of its equation's right side less the left, so a large positive one is a very unfavourable step. What isn't in square brackets is a gas. Each gas is the one written molecule, though some would condense or form dimers, as those of Al and Ga do strongly. Plane-wave PAW DFT, with no zero-point terms. Learned potentials proposed the structures, r²SCAN+rVV10 converged them, and any other method is a single point on those. RPBE has no dispersion term, so can put a state that dispersion binds, as it does a large adsorbed molecule, far too high. This sort missed our check against the temperatures at which chlorosilanes and TiCl₄ begin to etch fluoride powders, which tests only an order. Over 17 cases, the energy of an atom's whole removal from one flat face in r²SCAN+rVV10 put 28 of 38 like pairs (74%) in the measured order, where the mark was 75% and chance gives 50%. Those cases rest on seven slabs, and no other ligand or sort of surface was tested. With two or more ligands on the atom, one search alone can miss a far lower form. "], "members": [{"member": "AlF₃", "note": "[Al with 1 NMe₂] → [vacancy] + AlF₂(NMe₂). By a learned potential, the surface with 1 NMe₂ on its Al atom and 1 F fewer is metastable by about 0.6 eV. In r²SCAN+rVV10 the vacancy can heal by 0.7 eV.", "r²SCAN+rVV10": 5.37, "HSE06-D3(BJ)": 4.84, "rev-vdW-DF2": 4.44, "RPBE": 2.31, "ωB97M-V": 5.2}, {"member": "GaF₃", "note": "[Ga with 1 NMe₂] → [vacancy] + GaF₂(NMe₂). In r²SCAN+rVV10 the vacancy can heal by 1.1 eV.", "r²SCAN+rVV10": 4.79, "HSE06-D3(BJ)": 4.18, "rev-vdW-DF2": 3.77, "RPBE": 1.67, "ωB97M-V": 4.61}], "agreement": {"margin": 0.03, "all methods but RPBE": {"on_each_member's_sign": {"agree": 2, "disagree": 0}, "on_each_pair's_order": {"agree": 1, "disagree": 0}}, "all methods": {"on_each_member's_sign": {"agree": 2, "disagree": 0}, "on_each_pair's_order": {"agree": 1, "disagree": 0}}, "HSE06-D3(BJ) against r²SCAN+rVV10": {"on_each_member's_sign": {"agree": 2, "disagree": 0}, "on_each_pair's_order": {"agree": 1, "disagree": 0}, "mean_difference": -0.57, "mean_absolute_difference_as_percent_of_the_mean_size": 11.2, "mean_absolute_difference_in_changes_between_members_as_percent_of_their_mean_size": 13.8}, "rev-vdW-DF2 against r²SCAN+rVV10": {"on_each_member's_sign": {"agree": 2, "disagree": 0}, "on_each_pair's_order": {"agree": 1, "disagree": 0}, "mean_difference": -0.975, "mean_absolute_difference_as_percent_of_the_mean_size": 19.2, "mean_absolute_difference_in_changes_between_members_as_percent_of_their_mean_size": 15.5}, "ωB97M-V against r²SCAN+rVV10": {"on_each_member's_sign": {"agree": 2, "disagree": 0}, "on_each_pair's_order": {"agree": 1, "disagree": 0}, "mean_difference": -0.175, "mean_absolute_difference_as_percent_of_the_mean_size": 3.4, "mean_absolute_difference_in_changes_between_members_as_percent_of_their_mean_size": 1.7}, "RPBE against r²SCAN+rVV10": {"on_each_member's_sign": {"agree": 2, "disagree": 0}, "on_each_pair's_order": {"agree": 1, "disagree": 0}, "mean_difference": -3.09, "mean_absolute_difference_as_percent_of_the_mean_size": 60.8, "mean_absolute_difference_in_changes_between_members_as_percent_of_their_mean_size": 10.3}}}, {"quantity": "the energy of the whole removal from this site, in eV", "methods_and_checks": ["A model of a step in thermal atomic layer etching. Materials and reagents are varied systematically, so this pair needn't be a known or workable etch. Each value is the energy of its equation's right side less the left, so a large positive one is a very unfavourable step. What isn't in square brackets is a gas. Each gas is the one written molecule, though some would condense or form dimers, as those of Al and Ga do strongly. Plane-wave PAW DFT, with no zero-point terms. Learned potentials proposed the structures, r²SCAN+rVV10 converged them, and any other method is a single point on those. RPBE has no dispersion term, so can put a state that dispersion binds, as it does a large adsorbed molecule, far too high. This sort missed our check against the temperatures at which chlorosilanes and TiCl₄ begin to etch fluoride powders, which tests only an order. Over 17 cases, the energy of an atom's whole removal from one flat face in r²SCAN+rVV10 put 28 of 38 like pairs (74%) in the measured order, where the mark was 75% and chance gives 50%. Those cases rest on seven slabs, and no other ligand or sort of surface was tested. With two or more ligands on the atom, one search alone can miss a far lower form. "], "members": [{"member": "AlF₃", "note": "[surface] + HNMe₂ → [vacancy] + AlF₂(NMe₂) + HF. In r²SCAN+rVV10 the vacancy can heal by 0.7 eV.", "r²SCAN+rVV10": 6.59, "HSE06-D3(BJ)": 6.06, "rev-vdW-DF2": 5.6, "RPBE": 4.16, "ωB97M-V": 6.33}, {"member": "GaF₃", "note": "[surface] + HNMe₂ → [vacancy] + GaF₂(NMe₂) + HF. In r²SCAN+rVV10 the vacancy can heal by 1.1 eV.", "r²SCAN+rVV10": 4.99, "HSE06-D3(BJ)": 4.42, "rev-vdW-DF2": 3.92, "RPBE": 2.6, "ωB97M-V": 4.76}], "agreement": {"margin": 0.03, "all methods but RPBE": {"on_each_member's_sign": {"agree": 2, "disagree": 0}, "on_each_pair's_order": {"agree": 1, "disagree": 0}}, "all methods": {"on_each_member's_sign": {"agree": 2, "disagree": 0}, "on_each_pair's_order": {"agree": 1, "disagree": 0}}, "HSE06-D3(BJ) against r²SCAN+rVV10": {"on_each_member's_sign": {"agree": 2, "disagree": 0}, "on_each_pair's_order": {"agree": 1, "disagree": 0}, "mean_difference": -0.55, "mean_absolute_difference_as_percent_of_the_mean_size": 9.5, "mean_absolute_difference_in_changes_between_members_as_percent_of_their_mean_size": 2.5}, "rev-vdW-DF2 against r²SCAN+rVV10": {"on_each_member's_sign": {"agree": 2, "disagree": 0}, "on_each_pair's_order": {"agree": 1, "disagree": 0}, "mean_difference": -1.03, "mean_absolute_difference_as_percent_of_the_mean_size": 17.8, "mean_absolute_difference_in_changes_between_members_as_percent_of_their_mean_size": 5.0}, "ωB97M-V against r²SCAN+rVV10": {"on_each_member's_sign": {"agree": 2, "disagree": 0}, "on_each_pair's_order": {"agree": 1, "disagree": 0}, "mean_difference": -0.245, "mean_absolute_difference_as_percent_of_the_mean_size": 4.2, "mean_absolute_difference_in_changes_between_members_as_percent_of_their_mean_size": 1.9}, "RPBE against r²SCAN+rVV10": {"on_each_member's_sign": {"agree": 2, "disagree": 0}, "on_each_pair's_order": {"agree": 1, "disagree": 0}, "mean_difference": -2.41, "mean_absolute_difference_as_percent_of_the_mean_size": 41.6, "mean_absolute_difference_in_changes_between_members_as_percent_of_their_mean_size": 2.5}}}, {"quantity": "the energy of the whole removal from the bulk crystal, in eV", "methods_and_checks": ["A model of a step in thermal atomic layer etching. Materials and reagents are varied systematically, so this pair needn't be a known or workable etch. Each value is the energy of its equation's right side less the left, so a large positive one is a very unfavourable step. What isn't in square brackets is a gas. Each gas is the one written molecule, though some would condense or form dimers, as those of Al and Ga do strongly. Plane-wave PAW DFT, with no zero-point terms. Learned potentials proposed the structures, r²SCAN+rVV10 converged them, and any other method is a single point on those. RPBE has no dispersion term, so can put a state that dispersion binds, as it does a large adsorbed molecule, far too high. This sort missed our check against the temperatures at which chlorosilanes and TiCl₄ begin to etch fluoride powders, which tests only an order. Over 17 cases, the energy of an atom's whole removal from one flat face in r²SCAN+rVV10 put 28 of 38 like pairs (74%) in the measured order, where the mark was 75% and chance gives 50%. Those cases rest on seven slabs, and no other ligand or sort of surface was tested. With two or more ligands on the atom, one search alone can miss a far lower form. "], "members": [{"member": "AlF₃", "note": "[Al's share of the crystal] + HNMe₂ → AlF₂(NMe₂) + HF.", "r²SCAN+rVV10": 4.32, "HSE06-D3(BJ)": 3.97, "rev-vdW-DF2": 3.67, "RPBE": 2.73, "ωB97M-V": 4.12}, {"member": "GaF₃", "note": "[Ga's share of the crystal] + HNMe₂ → GaF₂(NMe₂) + HF.", "r²SCAN+rVV10": 3.16, "HSE06-D3(BJ)": 2.72, "rev-vdW-DF2": 2.4, "RPBE": 1.46, "ωB97M-V": 2.96}], "agreement": {"margin": 0.03, "all methods but RPBE": {"on_each_member's_sign": {"agree": 2, "disagree": 0}, "on_each_pair's_order": {"agree": 1, "disagree": 0}}, "all methods": {"on_each_member's_sign": {"agree": 2, "disagree": 0}, "on_each_pair's_order": {"agree": 1, "disagree": 0}}, "HSE06-D3(BJ) against r²SCAN+rVV10": {"on_each_member's_sign": {"agree": 2, "disagree": 0}, "on_each_pair's_order": {"agree": 1, "disagree": 0}, "mean_difference": -0.395, "mean_absolute_difference_as_percent_of_the_mean_size": 10.6, "mean_absolute_difference_in_changes_between_members_as_percent_of_their_mean_size": 7.8}, "rev-vdW-DF2 against r²SCAN+rVV10": {"on_each_member's_sign": {"agree": 2, "disagree": 0}, "on_each_pair's_order": {"agree": 1, "disagree": 0}, "mean_difference": -0.705, "mean_absolute_difference_as_percent_of_the_mean_size": 18.9, "mean_absolute_difference_in_changes_between_members_as_percent_of_their_mean_size": 9.5}, "ωB97M-V against r²SCAN+rVV10": {"on_each_member's_sign": {"agree": 2, "disagree": 0}, "on_each_pair's_order": {"agree": 1, "disagree": 0}, "mean_difference": -0.2, "mean_absolute_difference_as_percent_of_the_mean_size": 5.3, "mean_absolute_difference_in_changes_between_members_as_percent_of_their_mean_size": 0.0}, "RPBE against r²SCAN+rVV10": {"on_each_member's_sign": {"agree": 2, "disagree": 0}, "on_each_pair's_order": {"agree": 1, "disagree": 0}, "mean_difference": -1.65, "mean_absolute_difference_as_percent_of_the_mean_size": 44.0, "mean_absolute_difference_in_changes_between_members_as_percent_of_their_mean_size": 9.5}}}, {"quantity": "the energy to take up the last ligand from another reagent, in eV", "methods_and_checks": ["A model of a step in thermal atomic layer etching. Materials and reagents are varied systematically, so this pair needn't be a known or workable etch. Each value is the energy of its equation's right side less the left, so a large positive one is a very unfavourable step. What isn't in square brackets is a gas. Each gas is the one written molecule, though some would condense or form dimers, as those of Al and Ga do strongly. Plane-wave PAW DFT, with no zero-point terms. Learned potentials proposed the structures, r²SCAN+rVV10 converged them, and any other method is a single point on those. RPBE has no dispersion term, so can put a state that dispersion binds, as it does a large adsorbed molecule, far too high. This sort missed our check against the temperatures at which chlorosilanes and TiCl₄ begin to etch fluoride powders, which tests only an order. Over 17 cases, the energy of an atom's whole removal from one flat face in r²SCAN+rVV10 put 28 of 38 like pairs (74%) in the measured order, where the mark was 75% and chance gives 50%. Those cases rest on seven slabs, and no other ligand or sort of surface was tested. With two or more ligands on the atom, one search alone can miss a far lower form. "], "members": [{"member": "AlF₃", "note": "[surface] + Ga(NMe₂)₃ → [Al with 1 NMe₂] + GaF(NMe₂)₂. By a learned potential, the surface with 1 NMe₂ on its Al atom and 1 F fewer is metastable by about 0.6 eV.", "r²SCAN+rVV10": 0.49, "HSE06-D3(BJ)": 0.54, "rev-vdW-DF2": 0.47, "RPBE": 0.94, "ωB97M-V": 0.43}, {"member": "GaF₃", "note": "[surface] + Ga(NMe₂)₃ → [Ga with 1 NMe₂] + GaF(NMe₂)₂.", "r²SCAN+rVV10": -0.54, "HSE06-D3(BJ)": -0.44, "rev-vdW-DF2": -0.54, "RPBE": 0.02, "ωB97M-V": -0.55}], "agreement": {"margin": 0.03, "all methods but RPBE": {"on_each_member's_sign": {"agree": 2, "disagree": 0}, "on_each_pair's_order": {"agree": 1, "disagree": 0}}, "all methods": {"on_each_member's_sign": {"agree": 1, "disagree": 0, "too_close_to_tell": 1}, "on_each_pair's_order": {"agree": 1, "disagree": 0}}, "HSE06-D3(BJ) against r²SCAN+rVV10": {"on_each_member's_sign": {"agree": 2, "disagree": 0}, "on_each_pair's_order": {"agree": 1, "disagree": 0}, "mean_difference": 0.075, "mean_absolute_difference_as_percent_of_the_mean_size": 14.6, "mean_absolute_difference_in_changes_between_members_as_percent_of_their_mean_size": 4.9}, "rev-vdW-DF2 against r²SCAN+rVV10": {"on_each_member's_sign": {"agree": 2, "disagree": 0}, "on_each_pair's_order": {"agree": 1, "disagree": 0}, "mean_difference": -0.01, "mean_absolute_difference_as_percent_of_the_mean_size": 1.9, "mean_absolute_difference_in_changes_between_members_as_percent_of_their_mean_size": 1.9}, "ωB97M-V against r²SCAN+rVV10": {"on_each_member's_sign": {"agree": 2, "disagree": 0}, "on_each_pair's_order": {"agree": 1, "disagree": 0}, "mean_difference": -0.035, "mean_absolute_difference_as_percent_of_the_mean_size": 6.8, "mean_absolute_difference_in_changes_between_members_as_percent_of_their_mean_size": 4.9}, "RPBE against r²SCAN+rVV10": {"on_each_member's_sign": {"agree": 1, "disagree": 0, "too_close_to_tell": 1}, "on_each_pair's_order": {"agree": 1, "disagree": 0}, "mean_difference": 0.505, "mean_absolute_difference_as_percent_of_the_mean_size": 98.1, "mean_absolute_difference_in_changes_between_members_as_percent_of_their_mean_size": 10.7}}}, {"quantity": "the energy of the whole removal from this site by that reagent, in eV", "methods_and_checks": ["A model of a step in thermal atomic layer etching. Materials and reagents are varied systematically, so this pair needn't be a known or workable etch. Each value is the energy of its equation's right side less the left, so a large positive one is a very unfavourable step. What isn't in square brackets is a gas. Each gas is the one written molecule, though some would condense or form dimers, as those of Al and Ga do strongly. Plane-wave PAW DFT, with no zero-point terms. Learned potentials proposed the structures, r²SCAN+rVV10 converged them, and any other method is a single point on those. RPBE has no dispersion term, so can put a state that dispersion binds, as it does a large adsorbed molecule, far too high. This sort missed our check against the temperatures at which chlorosilanes and TiCl₄ begin to etch fluoride powders, which tests only an order. Over 17 cases, the energy of an atom's whole removal from one flat face in r²SCAN+rVV10 put 28 of 38 like pairs (74%) in the measured order, where the mark was 75% and chance gives 50%. Those cases rest on seven slabs, and no other ligand or sort of surface was tested. With two or more ligands on the atom, one search alone can miss a far lower form. "], "members": [{"member": "AlF₃", "note": "[surface] + Ga(NMe₂)₃ → [vacancy] + AlF₂(NMe₂) + GaF(NMe₂)₂. In r²SCAN+rVV10 the vacancy can heal by 0.7 eV.", "r²SCAN+rVV10": 5.85, "HSE06-D3(BJ)": 5.38, "rev-vdW-DF2": 4.91, "RPBE": 3.25, "ωB97M-V": 5.63}, {"member": "GaF₃", "note": "[surface] + Ga(NMe₂)₃ → [vacancy] + GaF₂(NMe₂) + GaF(NMe₂)₂. In r²SCAN+rVV10 the vacancy can heal by 1.1 eV.", "r²SCAN+rVV10": 4.26, "HSE06-D3(BJ)": 3.74, "rev-vdW-DF2": 3.23, "RPBE": 1.69, "ωB97M-V": 4.06}], "agreement": {"margin": 0.03, "all methods but RPBE": {"on_each_member's_sign": {"agree": 2, "disagree": 0}, "on_each_pair's_order": {"agree": 1, "disagree": 0}}, "all methods": {"on_each_member's_sign": {"agree": 2, "disagree": 0}, "on_each_pair's_order": {"agree": 1, "disagree": 0}}, "HSE06-D3(BJ) against r²SCAN+rVV10": {"on_each_member's_sign": {"agree": 2, "disagree": 0}, "on_each_pair's_order": {"agree": 1, "disagree": 0}, "mean_difference": -0.495, "mean_absolute_difference_as_percent_of_the_mean_size": 9.8, "mean_absolute_difference_in_changes_between_members_as_percent_of_their_mean_size": 3.1}, "rev-vdW-DF2 against r²SCAN+rVV10": {"on_each_member's_sign": {"agree": 2, "disagree": 0}, "on_each_pair's_order": {"agree": 1, "disagree": 0}, "mean_difference": -0.985, "mean_absolute_difference_as_percent_of_the_mean_size": 19.5, "mean_absolute_difference_in_changes_between_members_as_percent_of_their_mean_size": 5.7}, "ωB97M-V against r²SCAN+rVV10": {"on_each_member's_sign": {"agree": 2, "disagree": 0}, "on_each_pair's_order": {"agree": 1, "disagree": 0}, "mean_difference": -0.21, "mean_absolute_difference_as_percent_of_the_mean_size": 4.2, "mean_absolute_difference_in_changes_between_members_as_percent_of_their_mean_size": 1.3}, "RPBE against r²SCAN+rVV10": {"on_each_member's_sign": {"agree": 2, "disagree": 0}, "on_each_pair's_order": {"agree": 1, "disagree": 0}, "mean_difference": -2.58, "mean_absolute_difference_as_percent_of_the_mean_size": 51.1, "mean_absolute_difference_in_changes_between_members_as_percent_of_their_mean_size": 1.9}}}]}